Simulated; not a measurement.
{"formula": "Ni2TeO6", "space_group": "P4_2/mnm", "property": "magnetic ground state among collinear orders", "method": {"name": "r²SCAN+U (U = 2.4 eV on Ni)", "program": "dft", "known_error": "On oxides and halides with a U in our tests, it told rightly whether a magnet has a net moment or is an antiferromagnet in 158 of 184, missed measured ordered moments by 0.3 μB on average, and gave an order to 10 of 11 that really have none. Its competing phases and elements may have used any of our builds. Put on one zero, their energies agreed within 0.13 meV per atom in nine of ten, but about one magnetic run in fifty ended in another state."}, "notes": ["The moments are spins alone, and a site's is that within a sphere whose radius is about 0.4 of its atom's shortest bond.", "A label such as O1 counts that element's sites, in the structure's order.", "The values with spin–orbit coupling rest on a further run, with no atom moved and the spins started along c. All the others leave it out.", "The polarisation is averaged over about 0.1 eV."], "caution": "Some of these results are doubtful; see the notes after them.", "structure": {"cell": {"a": 4.527, "c": 8.891}, "sites": [["Ni", "4e", 0, 0, 0.3334], ["Te", "2a", 0, 0, 0], ["O", "4f", 0.3047, 0.3047, 0], ["O", "8j", 0.3086, 0.3086, 0.3329]], "relaxed_in": "r²SCAN+U (U = 2.4 eV on Ni)", "starting_structure": "a guess, made by putting other elements into another crystal's structure, and relaxing or resizing it with learned potentials"}, "values": {"magnetic_order": "ferromagnetic", "kind_of_order_is_decided_in_this_method": false, "net_moment_μB_per_formula_unit": 2.0, "magnetisation_T": 0.26, "site_moments_μB": {"Ni": 1.2, "O1": -0.07, "O2": -0.09}, "spin_polarisation_at_fermi_level_percent": 100, "whole_band_gap_of_the_insulating_spin_eV": 2.35, "with_spin_orbit": {"sizes_of_spin_moments_μB": {"Ni": 1.2}, "net_spin_moment_μB_per_formula_unit": 2.0}, "without_it_on_the_same_k_points": {"sizes_of_spin_moments_μB": {"Ni": 1.2}, "net_spin_moment_μB_per_formula_unit": 2.0}, "list_of_orders": [{"order": "parallel spins", "energy_meV_per_magnetic_atom": 0}, {"order": "spins opposed in all of the Ni–Ni pairs at 2.96 Å, none at 3.53 Å and none at 4.53 Å", "energy_meV_per_magnetic_atom": 3.2}, {"order": "spins opposed in none of the Ni–Ni pairs at 2.96 Å, 1/4 at 3.53 Å and half at 4.53 Å", "energy_meV_per_magnetic_atom": 58}, {"order": "spins opposed in none of the Ni–Ni pairs at 2.96 Å, half at 3.53 Å and all at 4.53 Å", "energy_meV_per_magnetic_atom": 91}]}, "ground_state": {"method": "r²SCAN+U", "program": "dft", "energy_above_hull_meV_per_atom": 69}, "notes_on_the_results": {"notes": ["By their coarse meshes of k-points, the list's energies can be several meV off.", "The magnetic order is undecided, since the lowest states are too close to rank with confidence. One of them has opposed spins and no net moment, and the values are for another.", "This is the lowest state found from 16 collinear starts. The list's distances and energies, per Ni, are from rougher runs with fewer k-points, on the structure relaxed from parallel spins. With the two compared states relaxed and with the full k-points, the best other state lies 1.9 meV per Ni higher. The list leaves out further states, from +96 up.", "The electrons with a U may settle in several states, and this is the lowest that a search found in this cell.", "It is a half-metal, with its gap in the minority spin.", "The crystal comes out as a metal with its U, which suits insulators: a U favours moments, and an order of charges or orbitals that would open a gap can be missed."]}}